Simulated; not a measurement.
{"series": "Core levels after adsorption of Zr(NMe2)4 on hydroxylated HfO₂", "what_changes": "its form and face", "about": "These values are gathered from the members' own records, and the series may have further members that aren't given here. A pair of members is compared in the methods that have both. The methods disagree on it if two put it in opposite orders, each by more than any stated margin, and it's otherwise too close to tell if one is within that margin. Signs are counted likewise. A percentage is null where the mean size is within the margin. Agreement between methods doesn't show that they're right.", "quantities": [{"quantity": "Zr 3d5/2 binding energy from the clean face's vacuum level, in eV", "methods_and_checks": ["Plane-wave PAW DFT in VASP 6.6.1, as the difference of total energies with and without a core hole, corrected on a surface for the hole's periodic images. Each functional takes the same structure, which r²SCAN+rVV10 in our DFT code relaxed, mostly from a learned potential's proposal. Each element's binding energies are tied to one measured line, so the functionals' agreement on their size shows little, and it's their changes between members that test them. The runs have a frozen core, and on our test molecules r²SCAN's 2p shifts of Al, Si, P and S were on average 6 to 7% larger than all-electron PySCF's, by up to 0.6 eV, and some metals' were off by as large a share or more. A small shift whose initial- and final-state parts nearly cancel can be off by a larger one. A member with unlike atoms of an element gives the sort that its note names. Unless the quantity names an element, that atom can be of another element from one member to the next, as the one that binds comes first. Outside metals each face has its own zero, its vacuum level, so a change of binding energy between faces includes that of their potentials, and spectra wouldn't show it as it stands. Members can differ in their site and coverage, and their own records have the known errors."], "members": [{"member": "hydroxylated monoclinic HfO₂(-111), with 2.3 terminal OH and 2.3 bridging OH per nm²", "note": "3d5/2 of Zr in Zr(NMe2)4, bonded to 4 N, and to 2 O of the surface; its sort is unchecked against measurements", "r²SCAN": 186.05, "HSE06": 186.07, "PBEsol": 185.7}, {"member": "amorphous HfO₂ with 6.7 OH per nm²", "note": "3d5/2 of Zr in Zr(NMe2)4, bonded to 4 N, and to O of the surface; its sort is unchecked against measurements", "r²SCAN": 185.18, "HSE06": 185.23, "PBEsol": 184.84}], "agreement": {"margin": 0.1, "all methods": {"on_each_member's_sign": {"agree": 2, "disagree": 0}, "on_each_pair's_order": {"agree": 1, "disagree": 0}}, "HSE06 against r²SCAN": {"on_each_member's_sign": {"agree": 2, "disagree": 0}, "on_each_pair's_order": {"agree": 1, "disagree": 0}, "mean_difference": 0.035, "mean_absolute_difference_as_percent_of_the_mean_size": 0.0, "mean_absolute_difference_in_changes_between_members_as_percent_of_their_mean_size": 3.4}, "PBEsol against r²SCAN": {"on_each_member's_sign": {"agree": 2, "disagree": 0}, "on_each_pair's_order": {"agree": 1, "disagree": 0}, "mean_difference": -0.345, "mean_absolute_difference_as_percent_of_the_mean_size": 0.2, "mean_absolute_difference_in_changes_between_members_as_percent_of_their_mean_size": 1.1}}}, {"quantity": "shift from free Zr(NMe2)4's Zr bonded to 4 N, in eV", "methods_and_checks": ["Plane-wave PAW DFT in VASP 6.6.1, as the difference of total energies with and without a core hole, corrected on a surface for the hole's periodic images. Each functional takes the same structure, which r²SCAN+rVV10 in our DFT code relaxed, mostly from a learned potential's proposal. Each element's binding energies are tied to one measured line, so the functionals' agreement on their size shows little, and it's their changes between members that test them. The runs have a frozen core, and on our test molecules r²SCAN's 2p shifts of Al, Si, P and S were on average 6 to 7% larger than all-electron PySCF's, by up to 0.6 eV, and some metals' were off by as large a share or more. A small shift whose initial- and final-state parts nearly cancel can be off by a larger one. A member with unlike atoms of an element gives the sort that its note names. Unless the quantity names an element, that atom can be of another element from one member to the next, as the one that binds comes first. Outside metals each face has its own zero, its vacuum level, so a change of binding energy between faces includes that of their potentials, and spectra wouldn't show it as it stands. Members can differ in their site and coverage, and their own records have the known errors."], "members": [{"member": "hydroxylated monoclinic HfO₂(-111), with 2.3 terminal OH and 2.3 bridging OH per nm²", "note": "3d5/2 of Zr in Zr(NMe2)4, bonded to 4 N, and to 2 O of the surface; counted from free Zr(NMe2)4's Zr bonded to 4 N; its sort is unchecked against measurements", "r²SCAN": 0.83, "HSE06": 0.85, "PBEsol": 0.77}, {"member": "amorphous HfO₂ with 6.7 OH per nm²", "note": "3d5/2 of Zr in Zr(NMe2)4, bonded to 4 N, and to O of the surface; counted from free Zr(NMe2)4's Zr bonded to 4 N; its sort is unchecked against measurements", "r²SCAN": -0.04, "HSE06": 0.01, "PBEsol": -0.09}], "agreement": {"margin": 0.1, "all methods": {"on_each_member's_sign": {"agree": 1, "disagree": 0, "too_close_to_tell": 1}, "on_each_pair's_order": {"agree": 1, "disagree": 0}}, "HSE06 against r²SCAN": {"on_each_member's_sign": {"agree": 1, "disagree": 0, "too_close_to_tell": 1}, "on_each_pair's_order": {"agree": 1, "disagree": 0}, "mean_difference": 0.035, "mean_absolute_difference_as_percent_of_the_mean_size": 8.0, "mean_absolute_difference_in_changes_between_members_as_percent_of_their_mean_size": 3.4}, "PBEsol against r²SCAN": {"on_each_member's_sign": {"agree": 1, "disagree": 0, "too_close_to_tell": 1}, "on_each_pair's_order": {"agree": 1, "disagree": 0}, "mean_difference": -0.055, "mean_absolute_difference_as_percent_of_the_mean_size": 12.6, "mean_absolute_difference_in_changes_between_members_as_percent_of_their_mean_size": 1.1}}}, {"quantity": "N 1s binding energy from the clean face's vacuum level, in eV", "methods_and_checks": ["Plane-wave PAW DFT in VASP 6.6.1, as the difference of total energies with and without a core hole, corrected on a surface for the hole's periodic images. Each functional takes the same structure, which r²SCAN+rVV10 in our DFT code relaxed, mostly from a learned potential's proposal. Each element's binding energies are tied to one measured line, so the functionals' agreement on their size shows little, and it's their changes between members that test them. The runs have a frozen core, and on our test molecules r²SCAN's 2p shifts of Al, Si, P and S were on average 6 to 7% larger than all-electron PySCF's, by up to 0.6 eV, and some metals' were off by as large a share or more. A small shift whose initial- and final-state parts nearly cancel can be off by a larger one. A member with unlike atoms of an element gives the sort that its note names. Unless the quantity names an element, that atom can be of another element from one member to the next, as the one that binds comes first. Outside metals each face has its own zero, its vacuum level, so a change of binding energy between faces includes that of their potentials, and spectra wouldn't show it as it stands. Members can differ in their site and coverage, and their own records have the known errors."], "members": [{"member": "hydroxylated monoclinic HfO₂(-111), with 2.3 terminal OH and 2.3 bridging OH per nm²", "note": "1s of N in Zr(NMe2)4, bonded to 2 C and Zr, and to Hf of the surface; its sort is unchecked against measurements", "r²SCAN": 402.75, "HSE06": 402.84, "PBEsol": 402.93}, {"member": "amorphous HfO₂ with 6.7 OH per nm²", "note": "1s of N in Zr(NMe2)4, bonded to 2 C and Zr, and to Hf of the surface; its sort is unchecked against measurements", "r²SCAN": 402.81, "HSE06": 402.96, "PBEsol": 402.93}], "agreement": {"margin": 0.1, "all methods": {"on_each_member's_sign": {"agree": 2, "disagree": 0}, "on_each_pair's_order": {"agree": 0, "disagree": 0, "too_close_to_tell": 1}}, "HSE06 against r²SCAN": {"on_each_member's_sign": {"agree": 2, "disagree": 0}, "on_each_pair's_order": {"agree": 0, "disagree": 0, "too_close_to_tell": 1}, "mean_difference": 0.12, "mean_absolute_difference_as_percent_of_the_mean_size": 0.0, "mean_absolute_difference_in_changes_between_members_as_percent_of_their_mean_size": null}, "PBEsol against r²SCAN": {"on_each_member's_sign": {"agree": 2, "disagree": 0}, "on_each_pair's_order": {"agree": 0, "disagree": 0, "too_close_to_tell": 1}, "mean_difference": 0.15, "mean_absolute_difference_as_percent_of_the_mean_size": 0.0, "mean_absolute_difference_in_changes_between_members_as_percent_of_their_mean_size": null}}}, {"quantity": "shift from free Zr(NMe2)4's N bonded to 2 C and Zr, in eV", "methods_and_checks": ["Plane-wave PAW DFT in VASP 6.6.1, as the difference of total energies with and without a core hole, corrected on a surface for the hole's periodic images. Each functional takes the same structure, which r²SCAN+rVV10 in our DFT code relaxed, mostly from a learned potential's proposal. Each element's binding energies are tied to one measured line, so the functionals' agreement on their size shows little, and it's their changes between members that test them. The runs have a frozen core, and on our test molecules r²SCAN's 2p shifts of Al, Si, P and S were on average 6 to 7% larger than all-electron PySCF's, by up to 0.6 eV, and some metals' were off by as large a share or more. A small shift whose initial- and final-state parts nearly cancel can be off by a larger one. A member with unlike atoms of an element gives the sort that its note names. Unless the quantity names an element, that atom can be of another element from one member to the next, as the one that binds comes first. Outside metals each face has its own zero, its vacuum level, so a change of binding energy between faces includes that of their potentials, and spectra wouldn't show it as it stands. Members can differ in their site and coverage, and their own records have the known errors."], "members": [{"member": "hydroxylated monoclinic HfO₂(-111), with 2.3 terminal OH and 2.3 bridging OH per nm²", "note": "1s of N in Zr(NMe2)4, bonded to 2 C and Zr, and to Hf of the surface; counted from free Zr(NMe2)4's N bonded to 2 C and Zr; its sort is unchecked against measurements", "r²SCAN": -0.09, "HSE06": -0.04, "PBEsol": -0.09}, {"member": "amorphous HfO₂ with 6.7 OH per nm²", "note": "1s of N in Zr(NMe2)4, bonded to 2 C and Zr, and to Hf of the surface; counted from free Zr(NMe2)4's N bonded to 2 C and Zr; its sort is unchecked against measurements", "r²SCAN": -0.03, "HSE06": 0.08, "PBEsol": -0.08}], "agreement": {"margin": 0.1, "all methods": {"on_each_member's_sign": {"agree": 0, "disagree": 0, "too_close_to_tell": 2}, "on_each_pair's_order": {"agree": 0, "disagree": 0, "too_close_to_tell": 1}}, "HSE06 against r²SCAN": {"on_each_member's_sign": {"agree": 0, "disagree": 0, "too_close_to_tell": 2}, "on_each_pair's_order": {"agree": 0, "disagree": 0, "too_close_to_tell": 1}, "mean_difference": 0.08, "mean_absolute_difference_as_percent_of_the_mean_size": null, "mean_absolute_difference_in_changes_between_members_as_percent_of_their_mean_size": null}, "PBEsol against r²SCAN": {"on_each_member's_sign": {"agree": 0, "disagree": 0, "too_close_to_tell": 2}, "on_each_pair's_order": {"agree": 0, "disagree": 0, "too_close_to_tell": 1}, "mean_difference": -0.025, "mean_absolute_difference_as_percent_of_the_mean_size": null, "mean_absolute_difference_in_changes_between_members_as_percent_of_their_mean_size": null}}}, {"quantity": "C 1s binding energy from the clean face's vacuum level, in eV", "methods_and_checks": ["Plane-wave PAW DFT in VASP 6.6.1, as the difference of total energies with and without a core hole, corrected on a surface for the hole's periodic images. Each functional takes the same structure, which r²SCAN+rVV10 in our DFT code relaxed, mostly from a learned potential's proposal. Each element's binding energies are tied to one measured line, so the functionals' agreement on their size shows little, and it's their changes between members that test them. The runs have a frozen core, and on our test molecules r²SCAN's 2p shifts of Al, Si, P and S were on average 6 to 7% larger than all-electron PySCF's, by up to 0.6 eV, and some metals' were off by as large a share or more. A small shift whose initial- and final-state parts nearly cancel can be off by a larger one. A member with unlike atoms of an element gives the sort that its note names. Unless the quantity names an element, that atom can be of another element from one member to the next, as the one that binds comes first. Outside metals each face has its own zero, its vacuum level, so a change of binding energy between faces includes that of their potentials, and spectra wouldn't show it as it stands. Members can differ in their site and coverage, and their own records have the known errors."], "members": [{"member": "hydroxylated monoclinic HfO₂(-111), with 2.3 terminal OH and 2.3 bridging OH per nm²", "note": "1s of C in Zr(NMe2)4, bonded to 3 H and N; its sort is unchecked against measurements", "r²SCAN": 290.08, "HSE06": 290.12, "PBEsol": 290.04}, {"member": "amorphous HfO₂ with 6.7 OH per nm²", "note": "1s of C in Zr(NMe2)4, bonded to 3 H and N; its sort is unchecked against measurements", "r²SCAN": 290.34, "HSE06": 290.4, "PBEsol": 290.29}], "agreement": {"margin": 0.1, "all methods": {"on_each_member's_sign": {"agree": 2, "disagree": 0}, "on_each_pair's_order": {"agree": 1, "disagree": 0}}, "HSE06 against r²SCAN": {"on_each_member's_sign": {"agree": 2, "disagree": 0}, "on_each_pair's_order": {"agree": 1, "disagree": 0}, "mean_difference": 0.05, "mean_absolute_difference_as_percent_of_the_mean_size": 0.0, "mean_absolute_difference_in_changes_between_members_as_percent_of_their_mean_size": 7.7}, "PBEsol against r²SCAN": {"on_each_member's_sign": {"agree": 2, "disagree": 0}, "on_each_pair's_order": {"agree": 1, "disagree": 0}, "mean_difference": -0.045, "mean_absolute_difference_as_percent_of_the_mean_size": 0.0, "mean_absolute_difference_in_changes_between_members_as_percent_of_their_mean_size": 3.8}}}, {"quantity": "shift from free Zr(NMe2)4's C bonded to 3 H and N, in eV", "methods_and_checks": ["Plane-wave PAW DFT in VASP 6.6.1, as the difference of total energies with and without a core hole, corrected on a surface for the hole's periodic images. Each functional takes the same structure, which r²SCAN+rVV10 in our DFT code relaxed, mostly from a learned potential's proposal. Each element's binding energies are tied to one measured line, so the functionals' agreement on their size shows little, and it's their changes between members that test them. The runs have a frozen core, and on our test molecules r²SCAN's 2p shifts of Al, Si, P and S were on average 6 to 7% larger than all-electron PySCF's, by up to 0.6 eV, and some metals' were off by as large a share or more. A small shift whose initial- and final-state parts nearly cancel can be off by a larger one. A member with unlike atoms of an element gives the sort that its note names. Unless the quantity names an element, that atom can be of another element from one member to the next, as the one that binds comes first. Outside metals each face has its own zero, its vacuum level, so a change of binding energy between faces includes that of their potentials, and spectra wouldn't show it as it stands. Members can differ in their site and coverage, and their own records have the known errors."], "members": [{"member": "hydroxylated monoclinic HfO₂(-111), with 2.3 terminal OH and 2.3 bridging OH per nm²", "note": "1s of C in Zr(NMe2)4, bonded to 3 H and N; counted from free Zr(NMe2)4's C bonded to 3 H and N (the mean of 8 such atoms, at 290.89 eV in r²SCAN, which lie from 290.81 to 290.98); its sort is unchecked against measurements", "r²SCAN": -0.81, "HSE06": -0.8, "PBEsol": -0.83}, {"member": "amorphous HfO₂ with 6.7 OH per nm²", "note": "1s of C in Zr(NMe2)4, bonded to 3 H and N; counted from free Zr(NMe2)4's C bonded to 3 H and N (the mean of 8 such atoms, at 290.89 eV in r²SCAN, which lie from 290.81 to 290.98); its sort is unchecked against measurements", "r²SCAN": -0.56, "HSE06": -0.52, "PBEsol": -0.57}], "agreement": {"margin": 0.1, "all methods": {"on_each_member's_sign": {"agree": 2, "disagree": 0}, "on_each_pair's_order": {"agree": 1, "disagree": 0}}, "HSE06 against r²SCAN": {"on_each_member's_sign": {"agree": 2, "disagree": 0}, "on_each_pair's_order": {"agree": 1, "disagree": 0}, "mean_difference": 0.025, "mean_absolute_difference_as_percent_of_the_mean_size": 3.6, "mean_absolute_difference_in_changes_between_members_as_percent_of_their_mean_size": 12.0}, "PBEsol against r²SCAN": {"on_each_member's_sign": {"agree": 2, "disagree": 0}, "on_each_pair's_order": {"agree": 1, "disagree": 0}, "mean_difference": -0.015, "mean_absolute_difference_as_percent_of_the_mean_size": 2.2, "mean_absolute_difference_in_changes_between_members_as_percent_of_their_mean_size": 4.0}}}, {"quantity": "shift from the substrate's own line, of a surface atom that the species has changed, in eV", "methods_and_checks": ["Plane-wave PAW DFT in VASP 6.6.1, as the difference of total energies with and without a core hole, corrected on a surface for the hole's periodic images. Each functional takes the same structure, which r²SCAN+rVV10 in our DFT code relaxed, mostly from a learned potential's proposal. Each element's binding energies are tied to one measured line, so the functionals' agreement on their size shows little, and it's their changes between members that test them. The runs have a frozen core, and on our test molecules r²SCAN's 2p shifts of Al, Si, P and S were on average 6 to 7% larger than all-electron PySCF's, by up to 0.6 eV, and some metals' were off by as large a share or more. A small shift whose initial- and final-state parts nearly cancel can be off by a larger one. A member with unlike atoms of an element gives the sort that its note names. Unless the quantity names an element, that atom can be of another element from one member to the next, as the one that binds comes first. Outside metals each face has its own zero, its vacuum level, so a change of binding energy between faces includes that of their potentials, and spectra wouldn't show it as it stands. Members can differ in their site and coverage, and their own records have the known errors."], "members": [{"member": "hydroxylated monoclinic HfO₂(-111), with 2.3 terminal OH and 2.3 bridging OH per nm²", "note": "4f7/2 of surface Hf bonded to 6 O, and to N of the species; its sort is unchecked against measurements", "r²SCAN": -0.06, "HSE06": -0.04, "PBEsol": -0.07}, {"member": "amorphous HfO₂ with 6.7 OH per nm²", "note": "4f7/2 of surface Hf bonded to 6 O, and to N of the species; its sort is unchecked against measurements", "r²SCAN": 0.55, "HSE06": 0.63, "PBEsol": 0.47}], "agreement": {"margin": 0.1, "all methods": {"on_each_member's_sign": {"agree": 1, "disagree": 0, "too_close_to_tell": 1}, "on_each_pair's_order": {"agree": 1, "disagree": 0}}, "HSE06 against r²SCAN": {"on_each_member's_sign": {"agree": 1, "disagree": 0, "too_close_to_tell": 1}, "on_each_pair's_order": {"agree": 1, "disagree": 0}, "mean_difference": 0.05, "mean_absolute_difference_as_percent_of_the_mean_size": 16.4, "mean_absolute_difference_in_changes_between_members_as_percent_of_their_mean_size": 9.8}, "PBEsol against r²SCAN": {"on_each_member's_sign": {"agree": 1, "disagree": 0, "too_close_to_tell": 1}, "on_each_pair's_order": {"agree": 1, "disagree": 0}, "mean_difference": -0.045, "mean_absolute_difference_as_percent_of_the_mean_size": 14.8, "mean_absolute_difference_in_changes_between_members_as_percent_of_their_mean_size": 11.5}}}]}